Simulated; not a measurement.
{"formula": "BaSe", "space_group": "Pm-3m", "property": "spin–orbit splittings at the band edges", "method": {"name": "r²SCAN with spin–orbit coupling", "program": "dft", "known_error": "In our tests on 11 semiconductors with no atom heavier than tellurium, r²SCAN's split-off energies were typically 5% under the measured ones (in Carrier and Wei, arXiv:cond-mat/0403409), while its gaps are usually too narrow, and its spin splittings have had only one test against measurement (Sakano et al., arXiv:1205.3005)."}, "notes": ["The bands, and so the gap, were made self-consistent with spin–orbit coupling, with no atom moved.", "The crystal has an inversion, which with time reversal keeps every level twofold, so no band's spins are split.", "The remaining notes are on the crystal's structure and ground state.", "A real form can lie above another if it is made at high pressure or temperature. DFT can also misrank two forms, as r²SCAN puts rutile above anatase, and hcp Co above bcc.", "The gap in r²SCAN+rVV10 is typically 20 to 30% too narrow, by our tests."], "structure": {"cell": {"a": 3.953}, "sites": [["Ba", "1a", 0, 0, 0], ["Se", "1b", 0.5, 0.5, 0.5]], "relaxed_in": "r²SCAN+rVV10", "starting_structure": "a calculated one from the Materials Project"}, "values": {"r²SCAN_gap_without_the_coupling_eV": 1.64, "r²SCAN_gap_with_the_coupling_eV": 1.63, "valence_top_at": "M", "conduction_bottom_at": "Γ", "valence_spin_splitting_meV": 0, "valence_spin_splitting_coefficient_α_eV_Å": 0, "conduction_spin_splitting_meV": 0, "conduction_spin_splitting_coefficient_α_eV_Å": 0}, "measured": ["Measured on BaSe (Fm-3m): band gap 3.58 eV.", "Measured on BaSe (Fm-3m): band gap 3.7 eV.", "Measured on BaSe (Fm-3m): band gap 3.6 eV."], "ground_state": {"method": "r²SCAN+rVV10", "program": "dft", "energy_above_hull_meV_per_atom": 154, "magnetic_order": "none"}, "notes_on_the_results": {"notes": ["Without the coupling, neither edge is a threefold level that lies clear of the other bands, so no split-off energy is given.", "The remaining notes are on the crystal's structure and ground state.", "The crystal lies 154 meV per atom above another structure of this formula, a measured one (COD 9008601) in space group Fm-3m."]}, "run_times": {"this_property": ["r²SCAN single point, 2 runs (2 atoms): 3 s (128 k-points) and 4 s (686 k-points) on 4 vCPUs (AMD EPYC).", "r²SCAN single point with band energies, 2 runs (2 atoms, 128 k-points): 3 s (bands at 6 k-points) and 4 s (bands at 45 k-points) on 4 vCPUs (AMD EPYC).", "r²SCAN+SOC single point with band energies (2 atoms, 128 k-points, with a search for the band edges over many further k-points): 6 s on 4 vCPUs (AMD EPYC).", "Together these used 80 vCPU-seconds."]}}